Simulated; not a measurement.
{"formula": "C28H26Si2", "space_group": "P-1", "property": "band gap", "method": {"name": "HSE06, without phonons or spin–orbit coupling, but for the values that name the coupling", "program": "dft", "known_error": ""}, "notes": ["Coordinates of k are in the reciprocal axes of the conventional cell."], "caution": "The crystal's structure or ground state is in some doubt; see the notes after the results.", "structure": {"cell": {"a": 6.095, "b": 6.799, "c": 16.07, "alpha": 79.5, "beta": 86.06, "gamma": 61.92}, "sites": [["Si", "2i", 0.0026, 0.3385, 0.355], ["C", "2i", 0.0926, 0.7419, 0.7332], ["C", "2i", 0.1378, 0.5327, 0.3154], ["C", "2i", 0.1662, 0.6755, 0.9898], ["C", "2i", 0.181, 0.7952, 0.7858], ["C", "2i", 0.1886, 0.6511, 0.079], ["C", "2i", 0.2822, 0.5204, 0.5825], ["C", "2i", 0.2374, 0.078, 0.4226], ["C", "2i", 0.2669, 0.7955, 0.9385], ["C", "2i", 0.2807, 0.8559, 0.8464], ["C", "2i", 0.3047, 0.747, 0.1154], ["C", "2i", 0.3868, 0.8929, 0.9756], ["C", "2i", 0.4076, 0.8744, 0.0637], ["C", "2i", 0.4066, 0.9835, 0.8315], ["C", "2i", 0.4724, 0.0108, 0.9112], ["H", "2i", -0.0116, 0.3202, 0.7291], ["H", "2i", 0.0707, 0.6007, 0.9631], ["H", "2i", 0.1105, 0.5547, 0.1198], ["H", "2i", 0.1762, 0.5943, 0.3681], ["H", "2i", 0.2415, 0.4635, 0.5289], ["H", "2i", 0.1778, 0.9472, 0.4361], ["H", "2i", 0.3135, 0.4448, 0.2838], ["H", "2i", 0.3577, 0.6362, 0.5577], ["H", "2i", 0.3167, 0.7266, 0.1836], ["H", "2i", 0.2655, 0.116, 0.4831], ["H", "2i", 0.4277, 0.3734, 0.6215], ["H", "2i", 0.4173, 0.0082, 0.3919], ["H", "2i", 0.4475, 0.0512, 0.7697]], "relaxed_in": "r²SCAN+rVV10", "starting_structure": "a measured one from the Crystallography Open Database"}, "values": {"band_gap_eV": 1.45, "gap_type": "indirect", "valence_top_at": "zone-boundary point k = (0, 0, 0.5)", "conduction_bottom_at": "zone-boundary point k = (0.5, 0, −0.5)", "least_direct_gap_eV": 1.53, "least_direct_gap_at": "zone-boundary point k = (0.5, 0, −0.5)", "band_gap_with_spin_orbit_eV": 1.45}, "ground_state": {"method": "r²SCAN+rVV10", "program": "dft", "energy_above_hull_meV_per_atom": 190, "band_gap_eV": 1.02, "magnetic_order": "none"}, "notes_on_the_results": {"notes": ["Spin–orbit coupling doesn't change the gap in r²SCAN on this structure, and so is taken not to change HSE06's.", "The remaining notes are on the crystal's structure and ground state.", "The crystal's relaxation moved far from the starting structure.", "Its volume ends 6% smaller than in the measured structure from which it began. The calculation leaves out thermal and zero-point expansion."]}, "run_times": {"this_property": ["HSE06 single point with band energies (56 atoms, 24 k-points, bands at 5 k-points): 50 s on 32 vCPUs (Intel Xeon).", "r²SCAN single point, 2 runs (56 atoms): 9 s (24 k-points) and 16 s (72 k-points) on 16 vCPUs (Intel Xeon).", "r²SCAN single point with band energies, 3 runs (56 atoms, 24 k-points): from 14 s (bands at 15 k-points) to 35 s (bands at 74 k-points) on 16 vCPUs (Intel Xeon), summing to 67 s.", "r²SCAN+SOC single point with band energies (56 atoms, 24 k-points, with a search for the band edges over many further k-points): 36 s on 16 vCPUs (Intel Xeon).", "Together these used 61 vCPU-minutes.", "Of these, the runs added for a study of the band edges with spin–orbit coupling (methods run: r²SCAN, r²SCAN+SOC) used 34 vCPU-minutes.", "A calculation may also rest on runs that weren't added for it."]}}